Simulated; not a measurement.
{"formula": "HfNbSnC", "space_group": "P6_3mc", "property": "relaxed structure and formation energy", "method": {"name": "r²SCAN", "program": "dft", "known_error": "On alloys and other crystals with few anions or none in our tests, it missed measured formation enthalpies by 0.05 eV per atom and volumes by 1.5% on average. Its competing phases and elements may have used any of our builds. Put on one zero, their energies agreed within 0.13 meV per atom in nine of ten, but about one magnetic run in fifty ended in another state."}, "notes": ["A learned potential took the relaxation's first steps, and DFT finished it. No distortion of lower symmetry was looked for, except any that an order of spins or orbitals brings, so the crystal may be unstable against one.", "The values with spin–orbit coupling rest on a further run, with no atom moved. All the others leave it out.", "The hull is built from a list of measured and predicted phases of these elements, in the same method. Most of those were relaxed by a learned potential and then loosely by DFT, which in a few left the potential's cell as it was.", "In our tests the cohesive energies of 22 transition metals missed by 0.4 eV per atom on average, and a compound carries its elements' errors in proportion.", "The states at the Fermi level are averaged over about 0.1 eV.", "Our list of phases has no other structure of this formula, so none was compared.", "r²SCAN puts grey tin, the reference for Sn, about 0.1 eV per atom too far below white tin, the metal (against the real difference in Mehl et al., arXiv:2010.07168). So a metal's formation energy can be about 0.1 eV too high for each Sn atom, as our fit to measured intermetallics also finds, with a wide scatter. That changes its energy above the hull only where elemental Sn is a competing phase."], "values": {"formation_energy_eV_per_atom": -0.647, "energy_above_hull_meV_per_atom": 18, "cohesive_energy_eV_per_atom": 6.56, "band_gap_eV": 0.0, "states_at_fermi_level_per_eV_per_atom": 0.57, "unenhanced_sommerfeld_coefficient_mJ_per_K2_per_mol_of_atoms": 1.33, "density_g_per_cm3": 10.14, "volume_Å3_per_atom": 16.47, "magnetic_order": "none", "formation_energy_with_spin_orbit_eV_per_atom": -0.649, "band_gap_with_spin_orbit_eV": 0.0, "states_at_fermi_level_with_spin_orbit_per_eV_per_atom": 0.57, "dimensions_of_bonding": 3, "is_polar": true, "nearest_neighbours_Å": {"Nb–C": 2.23, "Hf–C": 2.25, "Nb–Sn": 2.97}, "neighbours": {"Hf": "3 C at 2.25 Å, 3 Sn at 3.06 Å, 3 Nb at 3.08 Å and 6 Hf at 3.26 Å", "Nb": "3 C at 2.23 Å, 3 Sn at 2.97 Å, 3 Hf at 3.08 Å and 6 Nb at 3.26 Å", "Sn": "3 Nb at 2.97 Å, 3 Hf at 3.06 Å and 6 Sn at 3.26 Å [anticuboctahedron]", "C": "3 Nb at 2.23 Å and 3 Hf at 2.25 Å [CNb₃Hf₃ octahedron, angles 87 to 94°]"}, "lowest_mixture_of_other_formulas": [{"formula": "Hf3SnC2", "space_group": "P6_3/mmc", "share_of_atoms": 0.477, "formation_energy_eV_per_atom": -0.948, "structure_is_by_analogy": true}, {"formula": "Nb2SnC", "space_group": "P6_3/mmc", "share_of_atoms": 0.364, "formation_energy_eV_per_atom": -0.486, "structure_is_from": "the Materials Project"}, {"formula": "HfNb6Sn6", "space_group": "P6/mmm", "share_of_atoms": 0.148, "formation_energy_eV_per_atom": -0.242, "structure_is_by_analogy": true}, {"formula": "Sn", "share_of_atoms": 0.011}], "energy_above_that_mixture_meV_per_atom": 18}, "structure": {"cell": {"a": 3.262, "c": 14.294}, "sites": [["Hf", "2b", "1/3", "2/3", 0], ["Nb", "2b", "1/3", "2/3", 0.3295], ["Sn", "2b", "1/3", "2/3", 0.6687], ["C", "2a", 0, 0, 0.4136]], "relaxed_in": "r²SCAN", "before_relaxation": {"source": "a calculated one from the Open Quantum Materials Database", "space_group": "P6_3mc", "cell": {"a": 3.274, "c": 14.373}, "sites": [["Hf", "2b", "1/3", "2/3", 0], ["Nb", "2b", "1/3", "2/3", 0.3303], ["Sn", "2b", "1/3", "2/3", 0.6692], ["C", "2a", 0, 0, 0.4144]]}}, "notes_on_the_results": {"notes": ["Through its 3 C, Hf shares edges with 3 Nb, and corners with 6 Hf (Hf–C–Hf 93°) and 3 Nb. Through its 3 C, Nb shares edges with 3 Hf, and corners with 3 Hf and 6 Nb (Nb–C–Nb 94°). That count leaves out Sn.", "The formation energy is relative to hcp Hf, bcc Nb, grey Sn and graphite.", "No lower state came from starting with parallel or opposed spins."]}, "run_times": {"relaxation_and_ground_state": ["The learned potential PET-MAD, first guess at the structure, which DFT may not use (8 atoms): 18 s on 4 vCPUs (Intel Xeon).", "r²SCAN single point, 8 runs (8 atoms): from 5 s (363 k-points, light settings) to 44 s (363 k-points, spin-polarised, light settings) on 4 vCPUs, summing to 2.5 min.", "r²SCAN single point, 3 runs (spin-polarised, light settings): from 16 s (16 atoms, 216 k-points) to 35 s (32 atoms, 108 k-points) on 16 vCPUs, summing to 80 s.", "r²SCAN relaxation (8 atoms, 363 k-points, 6 steps): 30 s on 4 vCPUs (Intel Xeon).", "r²SCAN relaxation (8 atoms, 900 k-points, 5 steps): 16 s on 16 vCPUs (AMD EPYC).", "r²SCAN single point with band energies (8 atoms, 432 k-points, bands at 150 k-points): 45 s on 4 vCPUs (Intel Xeon).", "r²SCAN single point with density of states (8 atoms, 162 k-points, 1,296-point k-mesh for the density of states): 36 s on 4 vCPUs (Intel Xeon).", "r²SCAN+SOC single point with density of states (8 atoms, 162 k-points, 1,296-point k-mesh for the density of states): 14 s on 16 vCPUs (AMD EPYC).", "Together these used 48 vCPU-minutes."]}}